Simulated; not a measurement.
{"formula": "CeAuSb", "space_group": "P6_3/mmc", "property": "optical response and colour of a metal", "method": {"name": "r²SCAN+rVV10", "program": "dft", "known_error": "In our tests on 21 metals, its reflectance near 633 nm missed the measured one by 4 percentage points in the median, but by 19 to 28 in copper, TiN and AuAl₂, and in an earlier test by 38 in VN."}, "notes": ["The spectrum is that of independent particles, without local fields or spin–orbit coupling. The free electrons' damping isn't calculated, but taken as 0.1 eV. The transitions between bands are smeared by 0.1 eV, and their lifetimes, which would smooth peaks and dips, are left out.", "A reflectance is a flat surface's at normal incidence, and the colour is that of its mirror reflection in daylight. They and ε are means over polarisations. The film is free-standing and has that mean ε, and the sunlight is AM1.5G. The sphere is far smaller than the wavelength, and a value for a range is a mean over photon energy.", "The remaining notes are on the crystal's structure and ground state.", "r²SCAN leaves the 4f electron of trivalent Ce at the Fermi level, which can make an insulator a metal. A partly filled 4f shell has several states in r²SCAN, and a calculation can end in one that is up to 0.1 eV per atom above the lowest.", "r²SCAN+rVV10 can give a metal moments that are too large, or that the real one lacks, and can choose the wrong order."], "caution": "Some of these results are doubtful; see the notes after them.", "values": {"unscreened_plasma_energy_of_free_electrons_eV": null, "polarisation_of_plasmon_and_onset": "none, as they are those of the mean ε", "lowest_plasmon_eV": null, "interband_onset_eV": null, "reflectance_percent": {"450 nm": 49, "550 nm": 51, "633 nm": 49, "650 nm": 49}, "permittivity_at_633_nm": {"ε1": 11, "ε2": 20}, "interband_ε2": {"0.5 eV": 8.4, "0.75 eV": 12, "1 eV": 16, "1.25 eV": 19, "1.5 eV": 23, "2 eV": 21, "3 eV": 15, "5 eV": 8.7}, "colour_CIELAB": {"L*": 76, "a*": -2, "b*": 1, "C*": 2}, "sunlight_absorbed_by_an_opaque_piece_percent": 50, "daylight_through_a_10_nm_film_percent": 21, "width_of_hyperbolic_range_eV": 0.0, "absorption_of_a_small_sphere_in_water_um2_per_um3": {"400 to 700 nm": 12, "700 to 1350 nm": 3.0}, "mean_interband_ε2_from_800_to_2500_nm": 16}, "structure": {"cell": {"a": 4.631, "c": 16.825}, "sites": [["Ce", "2a", 0, 0, 0], ["Ce", "2b", 0, 0, 0.25], ["Au", "4f", "1/3", "2/3", 0.1621], ["Sb", "4f", "1/3", "2/3", 0.6109]], "relaxed_in": "r²SCAN+rVV10", "starting_structure": "a measured one from the Crystallography Open Database"}, "ground_state": {"method": "r²SCAN+rVV10", "program": "dft", "energy_above_hull_meV_per_atom": 0, "magnetic_order": "antiferromagnetic", "kind_of_order_is_decided_in_this_method": false}, "notes_on_the_results": {"notes": ["In this method it is a semimetal, whose few free carriers depend on how the Fermi level is smeared. Their plasma energy comes out about 0.5 eV (0.6 across c and 0.4 along c), which is too rough to count as a value, and the plasmon gets none either.", "Up to 8 eV, the mean ε₂ of the transitions between bands has a local peak of 23 at 1.6 eV. It is already over 1 at 0.3 eV, the lowest energy that is looked at, so no onset is given.", "The absorption of a small sphere of it in water has no strong, clear peak between 0.5 and 5 eV, but rises to 54 μm² per μm³ by 5 eV. The sphere's plasmon needs ε₁ near −3.5 and a small ε₂.", "From 2.97 eV to 3.97 eV, ε₁ is negative for one polarisation and positive for another, and that is the widest of several such stretches. But to count as hyperbolic it has to be larger in size than ε₂ in both, and no such range is 0.05 eV wide. Within that stretch it comes nearest at 3.72 eV, where ε is −0.67 + 12i across c and 2.0 + 9.5i along c.", "r²SCAN+rVV10 puts the filled d bands of Au too high, so any transitions from them begin too low, in a true metal by some tenths of an eV. These are the figures of the magnetic order that is given, and can change much with that order. The plasma energy and colour can be far off if the moments are false. Correlation, which makes the electrons of a narrow f band heavier, is left out, so the real plasma energies are probably lower. Its magnetic order, with its orbitals, has less symmetry than the structure, and so adds to any difference between polarisations. Domains, or warmth, would average that part out. r²SCAN+rVV10 misplaces the f levels of Ce, so the transitions from or to them are unreliable.", "The remaining notes are on the crystal's structure and ground state.", "Learned potentials relaxed some other structures of this formula and put them higher, and DFT didn't calculate them, so one may still be lower.", "The magnetic order is undecided, since the lowest states are too close to rank with confidence.", "The ground state's bands, in r²SCAN+rVV10, touch or overlap only slightly, and that functional can close a real gap."]}, "run_times": {"this_property": ["r²SCAN+rVV10 single point with independent-particle optics (24 atoms, 162 k-points, 267 empty bands, k·p interpolation between the k-points, spin-polarised): 9.3 h on 16 vCPUs (AMD EPYC)."]}}